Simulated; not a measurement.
{"formula": "Ag5GaBr8", "space_group": "I-4m2", "property": "orbital make-up of the electronic states", "method": {"name": "r²SCAN+rVV10, with Löwdin's projections of the states", "program": "our DFT code", "known_error": "In our tests on 61 crystals, our DFT code and VASP agreed within 0.05 eV on a centre and 1 point on a share nine times in ten, but another choice of orbitals often changes a share by 10 to 60% of itself, and typically moves a centre by 0.1 eV, or by 0.3 for an early metal's d and 0.7 for a metal's p."}, "notes": ["Our DFT code projects the states on free atoms' orbitals, made orthogonal by Löwdin's method, and our own script averages over energy, so counts and shares are approximate.", "A shell's centre is the mean energy of the middle 80% of its filled states, over all its element's atoms, and its marks are the means around their 10% and 90% points. Its count includes its share of the bonds, so a formally empty shell has one too.", "Energies are from the valence-band top, and states are counted down to −12 eV, or −17 for Ga 4s, Ga 4p and Br 4p. A shell may have gaps between its marks, so its centre is a mean and needn't be a level. Weight in a distant band can pull a mark far out, and the centre too.", "The shares of the highest filled and the lowest empty state are means over any states that are degenerate with them. Those within 0.3 eV can differ, since a flatter band nearby can outweigh that state.", "These states are calculated without spin–orbit coupling, which would split Br 4p.", "The remaining notes are on the crystal's structure and ground state.", "r²SCAN+rVV10 puts Cu's and Ag's filled d levels too high, so such a compound's gap is typically 1 to 2 eV too narrow, and can close."], "caution": "Some of these results are doubtful; see the notes after them.", "values": {"filled_shells": {"Ag 4d": {"electrons_per_atom": 9.9, "centre_eV": -2.71, "lower_mark_eV": -4.1, "upper_mark_eV": -1.1}, "Ga 4s": {"electrons_per_atom": 1.0, "centre_eV": -8.43, "lower_mark_eV": -15.9, "upper_mark_eV": -6.8}, "Ga 4p": {"electrons_per_atom": 1.6, "centre_eV": null, "lower_mark_eV": null, "upper_mark_eV": -3.6}, "Br 4p": {"electrons_per_atom": 5.4, "centre_eV": -2.84, "lower_mark_eV": -4.6, "upper_mark_eV": -0.8}}, "shares_within_0.3_eV_of_the_valence_band_top_percent": {"Br 4p": 55, "Ag 4d": 41, "the rest": 3}, "shares_within_0.3_eV_of_the_conduction_band_bottom_percent": {"Br 4p": 28, "Ga 4s": 19, "Ag 4d": 4, "the rest": 49}, "shares_of_the_highest_filled_state_percent": {"Br 4p": 53, "Ag 4d": 43, "the rest": 4}, "shares_of_the_lowest_empty_state_percent": {"Br 4p": 25, "Ga 4s": 16, "Ag 4d": 4, "the rest": 54}}, "structure": {"cell": {"a": 8.299, "c": 12.743}, "sites": [["Ag", "2a", 0, 0, 0], ["Ag", "8h", 0.3192, 0.8192, 0.25], ["Ga", "2c", 0, 0.5, 0.25], ["Br", "8i", 0.2585, 0, 0.6532], ["Br", "8i", 0.2864, 0, 0.0868]], "relaxed_in": "r²SCAN+rVV10", "starting_structure": "a calculated one from the Alexandria database"}, "ground_state": {"method": "r²SCAN+rVV10", "program": "our DFT code", "energy_above_hull_meV_per_atom": 78, "magnetic_order": "none"}, "notes_on_the_results": {"notes": ["Part of Ga 4p lies far down, among the s bands, which pull its lower mark down to −15.6 eV, and can pull its centre too, which comes out at −7.57 eV, so neither is given as a value.", "The rest of the states lies in shells that aren't named, such as most elements' outer s, or in no orbital, as between the atoms. At the conduction-band bottom it is so large that the named shells are a poor description. Most metals' empty p shells aren't projected on, so their neighbours' counts and shares take in part of that weight."]}, "run_times": {"this_property": ["Our DFT code, r²SCAN+rVV10 single point with density of states (14 atoms, 4×4×4 k-mesh, 9×9×9 k-mesh for the density of states): 71 s on 16 vCPUs (Intel Xeon)."]}}